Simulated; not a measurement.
{"formula": "Ca2CoSi2", "space_group": "C2/m", "property": "relaxed structure and formation energy", "method": {"name": "r²SCAN", "program": "dft", "known_error": "On magnetic metals in our tests, it missed measured formation enthalpies by 0.08 eV per atom and volumes by 2% on average. Its competing phases and elements may have used any of our builds. Put on one zero, their energies agreed within 0.13 meV per atom in nine of ten, but about one magnetic run in fifty ended in another state."}, "notes": ["The hull is built from a list of measured and predicted phases of these elements, in the same method. Most of those were relaxed by a learned potential and then loosely by DFT, which in a few left the potential's cell as it was.", "In our tests the cohesive energies of 22 transition metals missed by 0.4 eV per atom on average, and a compound carries its elements' errors in proportion.", "The states at the Fermi level are averaged over about 0.1 eV.", "A label such as Ca1 counts that element's sites, in the structure's order.", "The formation energy is relative to fcc Ca, ferromagnetic fcc Co (lower in r²SCAN than its usual form) and diamond Si.", "Our list of phases has no other structure of this formula, so none was compared.", "r²SCAN puts the magnetic metals Cr, Fe and Co too low in energy beside many of their compounds, so one that has been made can seem unstable, most of all where that element is among its competing phases. In our tests, the formation energies of CoSb, Co₂P, Zr₂Co, HfCo₂, FeGe, FeSi and Cr₃Si lay about 0.1 to 0.2 eV per atom above measured ones, but those of Pt's alloys with Cr or Fe (CrPt₃, FePt, FePt₃ and Fe₃Pt) lay about as far below."], "caution": "Some of these results are doubtful; see the notes after them.", "structure": {"cell": {"a": 10.885, "b": 4.177, "c": 10.15, "beta": 120.45}, "sites": [["Ca", "4i", -0.0045, 0, 0.3288], ["Ca", "4i", 0.1878, 0, 0.1046], ["Co", "4i", 0.277, 0, 0.6233], ["Si", "4i", 0.3319, 0, 0.4353], ["Si", "4i", 0.5042, 0, 0.1254]], "relaxed_in": "r²SCAN", "before_relaxation": {"source": "a guess, made by putting other elements into a structure that a learned potential had relaxed, and scaling its cell", "space_group": "C2/m", "cell": {"a": 10.434, "b": 4.205, "c": 10.196, "beta": 118.11}, "sites": [["Ca", "4i", 0.0023, 0, 0.332], ["Ca", "4i", 0.1879, 0, 0.109], ["Co", "4i", 0.2792, 0, 0.6468], ["Si", "4i", 0.3346, 0, 0.4376], ["Si", "4i", 0.4923, 0, 0.1228]]}}, "values": {"formation_energy_eV_per_atom": -0.454, "energy_above_hull_meV_per_atom": 106, "cohesive_energy_eV_per_atom": 4.1, "band_gap_eV": 0.0, "states_at_fermi_level_per_eV_per_atom": 0.44, "unenhanced_sommerfeld_coefficient_mJ_per_K2_per_mol_of_atoms": 1.04, "density_g_per_cm3": 3.26, "volume_Å3_per_atom": 19.89, "magnetic_order": "antiferromagnetic", "kind_of_order_is_decided_in_this_method": true, "net_moment_μB_per_formula_unit": 0.0, "dimensions_of_bonding": 3, "is_polar": false, "nearest_neighbours_Å": {"Co–Si": 2.27, "Ca–Si": 2.9}, "neighbours": {"Ca1": "7 Si at 2.97 to 3.26 Å, 4 Co (1 at 3.01, 2 at 3.08 and 1 at 3.24 Å) and 3 Ca (1 at 3.43 and 2 at 3.61 Å)", "Ca2": "6 Si at 2.90 to 3.34 Å, 2 Co at 3.33 Å and 7 Ca at 3.52 to 3.80 Å", "Co": "4 Si (1 at 2.27, 2 at 2.32 and 1 at 2.45 Å), 6 Ca at 3.01 to 3.33 Å and 2 Co at 3.08 Å", "Si1": "3 Co (1 at 2.27 and 2 at 2.32 Å), 6 Ca at 2.90 to 3.26 Å and 1 Si at 3.20 Å", "Si2": "1 Co at 2.45 Å, 1 Si at 2.50 Å (Co–Si–Si 125°) and 7 Ca (4 at 2.97, 2 at 3.04 and 1 at 3.34 Å)"}, "lowest_mixture_of_other_formulas": [{"formula": "CaCo2Si2", "space_group": "I4/mmm", "share_of_atoms": 0.5, "formation_energy_eV_per_atom": -0.547, "structure_is_from": "the Materials Project"}, {"formula": "Ca5Si3", "space_group": "I4/mcm", "share_of_atoms": 0.4, "formation_energy_eV_per_atom": -0.564, "structure_is_from": "the Materials Project"}, {"formula": "CaSi", "space_group": "Cmcm", "share_of_atoms": 0.1, "formation_energy_eV_per_atom": -0.609, "structure_is_from": "the Materials Project"}], "energy_above_that_mixture_meV_per_atom": 106}, "notes_on_the_results": {"notes": ["DFT reaches this structure both by itself and after a learned potential has taken the relaxation's first steps. No distortion of lower symmetry was looked for, except any that an order of spins or orbitals brings, so the crystal may be unstable against one.", "DFT often gives a metal weak moments that the real one lacks, so this one's may not be real."]}, "run_times": {"relaxation_and_ground_state": ["The learned potential PET-OMat, first guess at the structure, which DFT may not use (10 atoms): 12 s on 4 vCPUs (AMD EPYC).", "r²SCAN single point, 4 runs (10 atoms): from 12 s (160 k-points, light settings) to 20 s (72 k-points, spin-polarised) on 4 vCPUs (AMD EPYC), summing to 67 s.", "r²SCAN single point, 15 runs: from 8 s (20 atoms, 80 k-points, spin-polarised, light settings) to 70 s (20 atoms, 240 k-points, spin-polarised) on 16 vCPUs (AMD EPYC), summing to 4.5 min.", "r²SCAN relaxation, 5 runs: from 14 s (10 atoms, 225 k-points, 6 steps) to 47 s (20 atoms, 112 k-points, spin-polarised, 7 steps) on 16 vCPUs (AMD EPYC), summing to 2.0 min.", "r²SCAN single point with band energies (20 atoms, 240 k-points, bands at 298 k-points, spin-polarised): 81 s on 16 vCPUs (AMD EPYC).", "Together these used 2.2 vCPU-hours."]}}